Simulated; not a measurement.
{"material": "amorphous SiO₂/largely crystalline HfO₂ with an oxide layer of 50% Dy and 50% Lu", "family": "dipole layers between amorphous silica and largely crystalline hafnia", "design": {"dopant": "Lu", "codopant": "Dy", "share": 50}, "added_cations_1e14_per_cm2": {"Dy": 3.63, "Lu": 3.63}, "method": "Learned potentials made this structure. NEP89 quenched the two films, and PET-MAD relaxed them, and then, with every mass set to 25 u, melted the middle of the stack at 5000 K, held it at 3200 K for 4.5 ps, cooled it to 1400 K in 9 ps and then to 100 K, and relaxed it. r²SCAN in our DFT code at 500 eV (PAW, Γ point, dipole correction) then relaxed it for up to 12 steps, towards 0.12 eV/Å. Atoms tagged 0 stayed where the potentials put them, and those tagged 2 moved as one body. The undoped stacks' and crystalline oxides' values were calculated beforehand in our DFT code, with the same PAW files. A threshold shift is the vacuum step of a blank, which is the same stack with a layer of HfO₂, less this stack's. The learned potential is poor for open 4f shells, so it melted Y in place of Dy, and only the DFT relaxation tells the two apart. There Dy is trivalent, with its 4f electrons held in the core, so their levels are left out of the gap.", "check_against_measurements": "This method missed its check: for six elements, differences between mean shifts were 0.32 V off, where 0.25 was allowed and predicting no change gives 0.44. That supports a large change's direction, and not its size. The other quantities are unchecked. Measured with Dy alone, in other stacks: about −0.25 V from a 1 nm cap, of which an unknown share reached the interface (Van Elshocht et al., Journal of Vacuum Science and Technology B 27, 209, 2009). No measured shift was compared for Lu.", "limits": "There is no silicon channel, gate metal or fixed charge, and the layer was put at the interface by hand. The potentials have no explicit long-range electrostatics. PET-MAD's energies favour large dipoles more than r²SCAN's do, so it probably exaggerates differences between layers. The slab's free faces can set its gap. The melt's height is fixed by an assumed volume for each oxide, which the added thickness mostly repeats.", "note": "This is one small glass. Its step scatters from glass to glass by 0.6 to 1.2 V, depending on the layer, so only the mean of many is a prediction. A state's shares are as our DFT code divides it among the atoms, and another division would give other shares.", "caution": "Some of these results are doubtful; see the notes after them.", "zero_of_the_shifts": "The blank only adds HfO₂ to HfO₂, which should shift nothing, yet its vacuum step lies 0.26 ± 0.05 V from that of the stack with no layer, for an unknown cause. So the zero of these shifts is unsure by about that much, and those from the blank were mostly more negative than the measured ones.", "threshold_shift_of_all_cells_V": {"mean": -0.386, "standard_error": 0.072, "cells": 128, "mean_from_the_stack_with_no_layer": -0.121}, "r2SCAN": {"vacuum_step_hafnia_less_silica_eV": -0.658, "slab_gap_eV": 4.023, "highest_filled_state_shares": {"Si": 0.0, "O": 0.94, "Hf": 0.06, "Lu": 0.0, "Dy": 0.0}, "lowest_empty_state_shares": {"Si": 0.03, "O": 0.54, "Hf": 0.11, "Lu": 0.07, "Dy": 0.25}, "threshold_shift_V": -0.747, "largest_force_left_eV_per_angstrom": 0.233, "dopants": {"Dy": {"effective_coordination_number": 5.28, "oxygen_bond_angstrom": 2.264, "share_of_its_oxygens_on_Si": 0.48, "share_of_its_oxygens_on_Hf": 0.57}, "Lu": {"effective_coordination_number": 5.9, "oxygen_bond_angstrom": 2.271, "share_of_its_oxygens_on_Si": 0.65, "share_of_its_oxygens_on_Hf": 0.29}}, "Si_O_Si_bridges": 41, "oxygens_on_one_Si": 15, "O_O_bonds": 0}, "structure_from_the_learned_potentials": {"cell_angstrom": [10.5, 10.5, 29.0], "elements": "Si O Si O O Si Si O Si O O O O Si O Si O O O O Si O Si O O Si Si Si O O O O Si O O Si O O O Si O O O Si O Si O O O O O O O Si Si O O O O O O O Si Si Si O Si O O Si O O O Hf O O O Hf Hf O Hf O O O O O O O O O O Hf O O O Hf O O O Hf O O O O O Hf O O O Hf O Hf O Hf Hf O Hf O O O O O Hf Hf O Hf Hf O O O Hf O Hf Hf O O Hf O O O Hf O Hf Hf O Lu O Dy O Dy O O O O Dy O O Lu Lu Dy O O O Lu", "tags": "00001100011011111111101000011110101011010100110101001100111000000000110012211121221212212221111111212211222122122122121112221111221221122122211111111111111111111111", "positions_angstrom": [[4.75, 7.036, 8.75], [2.42, 5.132, 6.004], [0.911, 1.338, 6.269], [9.968, 1.146, 5.5], [0.262, 2.029, 12.071], [7.202, 5.53, 9.375], [4.015, 5.354, 6.382], [6.361, 6.863, 8.96], [9.177, 10.267, 5.933], [9.994, 7.808, 9.704], [3.579, 10.003, 11.393], [8.077, 5.046, 8.103], [8.42, 4.178, 15.22], [4.373, 1.081, 11.487], [6.077, 4.483, 9.902], [9.211, 7.242, 11.015], [3.356, 4.644, 10.249], [5.596, 5.698, 15.538], [4.622, 1.027, 9.752], [1.993, 8.809, 9.678], [1.904, 4.722, 9.527], [4.184, 5.686, 7.991], [3.127, 8.562, 10.813], [8.884, 2.545, 8.215], [4.571, 6.675, 5.594], [6.017, 2.934, 6.357], [1.333, 4.062, 6.598], [7.186, 1.328, 11.381], [2.632, 7.903, 12.194], [3.326, 5.632, 14.397], [3.406, 1.314, 12.895], [9.097, 10.41, 7.573], [0.551, 3.612, 12.131], [2.568, 8.235, 5.613], [7.362, 2.778, 12.005], [8.727, 3.839, 7.241], [0.295, 9.99, 12.438], [7.173, 1.148, 9.763], [7.56, 3.459, 6.152], [4.361, 6.64, 15.113], [10.188, 4.301, 6.604], [5.131, 5.269, 12.198], [1.618, 2.688, 5.763], [0.97, 7.788, 8.966], [1.569, 6.282, 9.174], [10.044, 0.65, 11.6], [4.386, 8.223, 7.69], [9.721, 4.167, 12.976], [6.209, 0.022, 7.609], [9.955, 0.672, 9.985], [0.701, 8.116, 7.431], [10.209, 9.089, 5.412], [0.755, 4.206, 10.602], [9.251, 5.176, 14.224], [6.171, 10.5, 5.979], [0.667, 1.459, 7.869], [8.19, 5.987, 10.603], [4.602, 2.822, 11.563], [4.262, 7.553, 10.206], [5.818, 1.536, 5.517], [7.659, 10.104, 5.403], [1.819, 3.884, 8.119], [4.148, 8.184, 6.067], [5.887, 1.155, 8.718], [1.2, 8.951, 6.127], [4.926, 4.071, 5.964], [9.696, 1.158, 8.459], [5.078, 9.391, 5.477], [10.328, 6.914, 12.149], [4.817, 4.298, 10.943], [1.77, 10.483, 6.139], [5.759, 2.565, 7.927], [4.015, 5.896, 19.053], [4.366, 2.486, 23.173], [0.366, 9.49, 21.585], [1.742, 5.771, 17.749], [4.37, 0.206, 17.733], [3.263, 7.656, 18.36], [7.032, 7.736, 22.07], [3.128, 10.456, 15.325], [4.369, 5.985, 23.172], [3.223, 0.737, 23.595], [5.22, 4.069, 17.852], [5.665, 7.735, 23.542], [1.86, 4.053, 12.957], [0.368, 5.988, 21.584], [5.616, 9.489, 21.586], [2.625, 2.435, 18.553], [0.413, 4.236, 23.539], [8.142, 2.486, 21.781], [8.144, 5.986, 21.779], [8.11, 7.907, 17.614], [6.891, 7.805, 19.792], [1.712, 8.947, 17.711], [1.754, 4.247, 19.896], [3.204, 4.209, 17.972], [0.109, 5.793, 14.835], [5.351, 8.066, 17.789], [8.472, 4.236, 23.592], [0.355, 5.692, 19.423], [5.614, 2.487, 21.586], [3.224, 7.737, 23.594], [1.482, 0.601, 19.972], [9.424, 9.439, 18.346], [0.363, 2.485, 21.582], [9.618, 2.485, 23.169], [3.222, 4.237, 23.597], [0.586, 1.214, 17.393], [5.664, 4.235, 23.542], [9.62, 9.485, 23.173], [6.766, 0.82, 19.883], [9.617, 5.985, 23.17], [0.416, 0.737, 23.541], [6.592, 4.219, 16.395], [1.781, 4.236, 22.068], [2.894, 9.487, 21.782], [2.65, 1.108, 16.943], [5.616, 5.986, 21.585], [3.91, 8.888, 19.683], [1.479, 7.604, 19.911], [1.083, 8.243, 14.389], [8.474, 0.738, 23.597], [4.368, 9.487, 23.171], [7.031, 0.736, 22.071], [9.748, 3.986, 19.239], [0.628, 9.414, 19.363], [6.02, 5.947, 19.277], [7.681, 2.42, 17.431], [2.891, 2.487, 21.784], [2.895, 5.985, 21.782], [7.775, 2.533, 19.414], [5.664, 0.738, 23.544], [1.781, 0.736, 22.067], [8.897, 0.654, 17.203], [9.805, 6.91, 18.228], [8.143, 9.487, 21.788], [1.783, 7.736, 22.068], [8.804, 0.75, 15.262], [8.474, 7.734, 23.596], [0.415, 7.738, 23.54], [7.03, 4.236, 22.068], [9.374, 1.392, 19.286], [5.657, 9.614, 19.258], [0.668, 2.399, 19.363], [5.878, 0.583, 12.03], [9.552, 8.44, 13.681], [3.483, 7.481, 16.224], [7.894, 2.337, 14.045], [8.484, 0.564, 12.115], [0.666, 7.341, 16.385], [5.928, 2.983, 14.914], [3.083, 2.958, 16.102], [8.216, 6.351, 13.784], [7.146, 9.819, 17.333], [5.044, 9.464, 16.084], [8.167, 8.211, 11.834], [5.112, 7.849, 14.24], [3.804, 3.297, 13.951], [2.336, 9.877, 13.364], [6.465, 6.888, 12.672], [9.038, 8.097, 15.863], [6.979, 4.323, 19.972], [7.248, 5.976, 17.658], [1.64, 6.323, 13.253]]}, "structure_after_r2SCAN": {"cell_angstrom": [10.5, 10.5, 29.0], "elements": "Si O Si O O Si Si O Si O O O O Si O Si O O O O Si O Si O O Si Si Si O O O O Si O O Si O O O Si O O O Si O Si O O O O O O O Si Si O O O O O O O Si Si Si O Si O O Si O O O Hf O O O Hf Hf O Hf O O O O O O O O O O Hf O O O Hf O O O Hf O O O O O Hf O O O Hf O Hf O Hf Hf O Hf O O O O O Hf Hf O Hf Hf O O O Hf O Hf Hf O O Hf O O O Hf O Hf Hf O Lu O Dy O Dy O O O O Dy O O Lu Lu Dy O O O Lu", "tags": "00001100011011111111101000011110101011010100110101001100111000000000110012211121221212212221111111212211222122122122121112221111221221122122211111111111111111111111", "positions_angstrom": [[4.75, 7.036, 8.75], [2.42, 5.132, 6.004], [0.911, 1.338, 6.269], [9.968, 1.146, 5.5], [0.274, 2.017, 12.045], [7.216, 5.544, 9.356], [4.015, 5.354, 6.382], [6.361, 6.863, 8.96], [9.177, 10.267, 5.933], [9.995, 7.835, 9.682], [3.69, 9.926, 11.355], [8.077, 5.046, 8.103], [8.64, 4.008, 15.186], [4.399, 1.041, 11.405], [6.087, 4.521, 9.897], [9.249, 7.249, 11.009], [3.352, 4.605, 10.208], [5.42, 5.292, 15.431], [4.603, 0.967, 9.688], [2.029, 8.794, 9.652], [1.895, 4.72, 9.511], [4.184, 5.686, 7.991], [3.15, 8.521, 10.794], [8.884, 2.545, 8.215], [4.571, 6.675, 5.594], [6.017, 2.934, 6.357], [1.333, 4.062, 6.598], [7.221, 1.28, 11.333], [2.634, 7.908, 12.178], [3.306, 5.662, 14.247], [3.362, 1.346, 12.707], [9.097, 10.41, 7.573], [0.6, 3.6, 12.063], [2.568, 8.235, 5.613], [7.499, 2.735, 11.894], [8.727, 3.839, 7.241], [0.404, 9.995, 12.268], [7.186, 1.111, 9.722], [7.56, 3.459, 6.152], [4.481, 6.504, 14.933], [10.188, 4.301, 6.604], [5.061, 5.108, 12.222], [1.618, 2.688, 5.763], [0.97, 7.788, 8.966], [1.568, 6.282, 9.171], [10.093, 0.653, 11.529], [4.386, 8.223, 7.69], [9.785, 4.104, 12.926], [6.209, 0.022, 7.609], [9.971, 0.654, 9.943], [0.701, 8.116, 7.431], [10.209, 9.089, 5.412], [0.734, 4.161, 10.525], [9.299, 5.11, 14.169], [6.171, 10.5, 5.979], [0.667, 1.459, 7.869], [8.188, 6.017, 10.58], [4.706, 2.753, 11.425], [4.262, 7.475, 10.218], [5.818, 1.536, 5.517], [7.659, 10.104, 5.403], [1.819, 3.884, 8.119], [4.148, 8.184, 6.067], [5.887, 1.155, 8.718], [1.2, 8.951, 6.127], [4.926, 4.071, 5.964], [9.696, 1.158, 8.459], [5.078, 9.391, 5.477], [10.357, 6.831, 12.075], [4.805, 4.248, 10.88], [1.77, 10.483, 6.139], [5.759, 2.565, 7.927], [4.272, 5.732, 18.575], [4.697, 2.314, 22.742], [0.696, 9.318, 21.154], [1.914, 5.737, 17.402], [4.679, -0.032, 17.474], [3.386, 7.48, 18.033], [7.362, 7.564, 21.639], [3.489, 10.332, 15.058], [4.699, 5.813, 22.741], [3.553, 0.565, 23.164], [5.464, 3.741, 17.696], [5.996, 7.563, 23.111], [1.92, 4.061, 12.837], [0.698, 5.816, 21.153], [5.947, 9.317, 21.155], [2.989, 2.256, 18.227], [0.744, 4.064, 23.108], [8.472, 2.314, 21.35], [8.475, 5.814, 21.348], [8.101, 7.684, 17.319], [7.238, 7.575, 19.418], [2.026, 8.985, 17.42], [2.027, 4.086, 19.441], [3.467, 4.04, 17.576], [0.122, 5.797, 14.771], [5.903, 7.905, 17.34], [8.803, 4.064, 23.161], [0.565, 5.511, 19.006], [5.944, 2.315, 21.155], [3.555, 7.565, 23.163], [1.859, 0.442, 19.556], [9.843, 9.127, 17.687], [0.693, 2.313, 21.151], [9.948, 2.313, 22.738], [3.552, 4.065, 23.166], [0.915, 1.117, 16.994], [5.994, 4.063, 23.111], [9.951, 9.313, 22.742], [7.139, 0.641, 19.508], [9.948, 5.813, 22.738], [0.746, 0.565, 23.11], [6.743, 3.975, 16.168], [2.112, 4.064, 21.638], [3.225, 9.315, 21.351], [2.963, 0.904, 16.681], [5.947, 5.814, 21.154], [4.336, 8.482, 19.336], [1.688, 7.488, 19.465], [1.028, 8.38, 14.314], [8.805, 0.566, 23.166], [4.699, 9.315, 22.74], [7.362, 0.564, 21.64], [10.025, 3.697, 18.846], [0.825, 9.36, 19.007], [6.237, 5.705, 18.943], [8.005, 2.148, 17.068], [3.222, 2.315, 21.353], [3.226, 5.813, 21.351], [8.2, 2.342, 19.036], [5.995, 0.566, 23.113], [2.111, 0.564, 21.636], [9.154, 0.392, 16.821], [9.811, 6.634, 17.972], [8.474, 9.315, 21.357], [2.113, 7.564, 21.637], [9.12, 0.341, 14.83], [8.804, 7.562, 23.165], [0.746, 7.566, 23.109], [7.361, 4.064, 21.637], [9.754, 1.015, 18.899], [5.962, 9.476, 18.868], [1.003, 2.21, 18.927], [5.91, 0.557, 11.975], [9.516, 8.846, 13.644], [3.769, 7.527, 15.993], [8.214, 2.264, 13.861], [8.533, 0.489, 12.056], [0.603, 7.445, 16.252], [6.222, 2.776, 14.634], [3.342, 2.831, 15.804], [8.087, 6.015, 13.66], [7.435, 9.766, 17.089], [5.366, 9.312, 15.73], [8.226, 8.208, 11.853], [5.396, 7.596, 14.078], [3.968, 3.391, 13.726], [2.398, 9.89, 13.261], [6.568, 6.7, 12.467], [8.937, 7.942, 15.529], [7.332, 4.114, 19.558], [7.376, 5.717, 17.266], [1.584, 6.354, 13.22]]}, "notes_on_the_results": {"known_limit": "Where our DFT code holds a lanthanide's 4f shell in the core, it uses pslibrary's PAW files with an added f projector. That projector was set by agreement with VASP, so a repeat in VASP isn't wholly independent. "}, "run_times": ["melt and quench of 2 cells with the learned potential PET-MAD, 64 runs (164 atoms): 3,044 to 5,144 s each on 4 vCPUs (AMD EPYC).", "r²SCAN relaxation in our DFT code, 128 runs (164 atoms): 127 to 1,263 s each on 16 vCPUs (AMD EPYC, Intel Xeon).", "HSE06 single point in our DFT code, 4 runs (164 atoms): 567 to 900 s each on 16 vCPUs (AMD EPYC)."]}